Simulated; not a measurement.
{"title": "Selective deposition: binding and first reactions of Ru(acac)₃ [tris(acetylacetonato)ruthenium] on β-Si₃N₄(0001) with 6.0 OH and 6.0 NH per nm²", "notation": "A star marks what is bound to the surface. acac is acetylacetonato.", "series": [{"series": "Selective deposition: Ru(acac)₃ [tris(acetylacetonato)ruthenium] on each surface", "what_changes": "the surface"}, {"series": "Selective deposition: each precursor on β-Si₃N₄(0001) with 6.0 OH and 6.0 NH per nm²", "what_changes": "the precursor"}], "method": {"slab": "The slab was cut from the bulk crystal, with five atomic planes. Its lowest layers are held at the bulk's places, and their cut bonds are capped with H. Its top was annealed with the learned potential PET-MAD-S 1.6, and r²SCAN+rVV10 then chose among several forms. For this record DFT relaxed all but the 60 held atoms of the slab's 150 (Si₄₅N₆₀H₃₆O₉), in a periodic cell of 13.16 by 13.16 Å at 120° (1.50 nm²) that is 30 Å high.", "dft": "Plane-wave PAW DFT, with a cutoff of 540 eV (around which the plane waves fade out), the Γ point alone, Gaussian smearing of 0.01 eV and a dipole correction. Each gas is one molecule in a box, at the same cutoff. Structures were converged on r²SCAN+rVV10's own forces, to 0.03 eV/Å unless a doubt says otherwise, by our optimiser, in which a learned potential only chooses the next point. Each energy is then a single point with a search for lower electronic states, magnetic ones included. The values in HSE06-D3(BJ), optB88-vdW and rev-vdW-DF2 are such single points on r²SCAN+rVV10's structures, and not those methods' own minima or saddles. ωB97M-V was run only where r²SCAN+rVV10 gives the slab a gap of over 1.2 eV in all the states concerned.", "search_for_poses": "Poses of the whole molecule were proposed by the learned potential PET-MAD-S 1.6.0 and another learned potential, from 240 starts and by brief heating. DFT relaxed 7 of the lowest. The bound state is the lowest that stayed whole, of those and of the reactions' own starts, and a lower one may exist.", "search_for_reactions": "The sorts of reaction were chosen by rule, from the molecule's groups and the face's sites. Each was searched with the potential PET-MAD (PET-MAD-S 1.6, learned from r²SCAN without spin), with D3(BJ) added, from many docked starts at a few sites of each kind and from the lowest poses, by climbing from half-made bonds and by driving them. A second search with a learned potential proposed further paths. DFT followed the likeliest paths of the likeliest sorts, going by their tops and by how firmly their products are held. A product is its own path's, and a lower one may lie at another site. A saddle has a negative curvature in DFT, and was followed down on both sides. No barrier was searched for between the gas, the bound state and a path's own start. A lower path, or another reaction altogether, may exist.", "warnings": "The optimiser's points go through the program's interface for dynamics, which can warn of a trajectory's energy whenever the search jumps to an unrelated structure. A real change of electronic state at a given structure shows against its single point, and is then listed as a doubt.", "states": "All of these are r²SCAN+rVV10's, unless a key names another method. An atom's number is its place in the cell, and a bonded neighbour is any atom within about 1.3 times the sum of the covalent radii, which at a saddle can be a mere contact. Energies count from the surface before the step, with any arriving gas far away. An imaginary wavenumber is from DFT's curvature along a direction that the optimiser's model gave, so its size is a lower limit. Atoms' moments are Hirshfeld's. A slab's gap and edges are those of the whole thin slab at its k-points, surface states and underside included, so they aren't the material's own. Where a molecule has no bound empty level, its LUMO is a state of its box. The dipole is the whole cell's, and is positive where its positive end is on top. Lists of vibrations hold the other atoms still, and so can give a smaller imaginary one. Positions are those of the molecule and the atoms that hold it, with the vacuum along +z."}, "known_errors": ["This method's transition states missed our check against measurements: r²SCAN+rVV10 put 18 of 19, mostly of small molecules on silicon and metals, lower against the gas than experiments do, and was off by 0.38 eV on average (76% of their mean size, or 3.7 decades in a rate at 250 °C), and rev-vdW-DF2 by 0.30 eV (59%). A second check judged r²SCAN+rVV10's mean errors by pass marks that we fixed beforehand. Its measurements are mostly of small molecules, and its desorptions mostly of weakly bound ones, near 200 K. The 55 free-energy barriers to desorption from metals were 22% off, mostly too high, which passes, but is no better than guessing one value for all (rev-vdW-DF2 was 30% off, mostly too low, and misses). Without Au and Ag r²SCAN+rVV10's error is 32%, which would miss. The 31 on bare oxides and graphite were 18% off, which passes (rev-vdW-DF2 was 29% off, and misses). The 20 prefactors of desorption were 1.5 decades off, mostly too high, which only just passes, but is no better than guessing one value for all. The 16 free-energy barriers to a first reaction on metals were 26% off, mostly too low, which misses (rev-vdW-DF2 was 26% off, mostly too low, and misses). The 14 free-energy barriers to a layer's decomposition on metals were 51% off, mostly too high, which misses, and is no better than guessing one value for all (rev-vdW-DF2 was 50% off, and misses). The worst was four times too high, in a perfect layer that left its fragments no free site, and 3 more layers gave no value. The 10 chances that a precursor reacts at a collision were 4.2 decades off, too high in 8, which misses, and is no better than guessing one value for all (rev-vdW-DF2 was 4.0 decades off, too high in 8, and misses). About half of those references are our estimates from the dose that saturates a face, whereas the calculation is for its best site. The 12 chances that H₂ or CH₄ reacts at a collision with a metal were 1.6 decades off, too high in 12, which passes (rev-vdW-DF2 was 1.0 decades off, too high in 10, and passes). The 43 full layers' densities were 27% off, which misses. On metals the outcome was right for 42 of 43 molecules that react on heating, and 18 of 27 that leave whole, which misses. Another 5 of its slowest cases hadn't ended. No rate was checked for a precursor of Mo, Ru or Hf, on a native oxide, or for any precursor on a layer.", "In r²SCAN+rVV10, 39 bound states moved by 0.02 eV on average (1% of the binding), and by 0.2 eV at most. The tops of 34 fastest reactions moved by 0.11 eV (11% of the barrier): four were lower by 0.1 to 0.5 eV, and three were higher, the worst by 0.8 and 1.2 eV. Once a slower reaction's top fell by 0.5 eV, which made it the fastest. Both searches share their potentials and their rules for sites, so they can miss the same path.", "Outside the rates, energies are electronic ones, extrapolated to no smearing, with no zero-point, thermal or entropy terms and no spin–orbit coupling. They hold for this slab and coverage, and the slab's size wasn't varied for this case.", "The face is one ideal slab, without steps, defects or impurities other than any that its description names, and it carries one such molecule in each cell.", "These are calculated steps on ideal slabs, and no forecast of whether or where a film grows, even where the methods agree. A rule that we built on such steps called 22 of 50 published cases of selective deposition rightly (44%), where always saying “no selectivity” gets 25.", "The hydroxylated Si₃N₄ slab isn't in its lowest form. The values here count from the slab as it was prepared, unless they say otherwise."], "doubts": ["Some of these results are doubtful; see the notes after them."], "binding": {"value": {"quantity": "adsorption energy, which is negative where it binds. With its sign turned it's the barrier to desorption, if none lies in the way of adsorption", "eV": {"r²SCAN+rVV10": -0.98, "HSE06-D3(BJ)": -1.03, "optB88-vdW": -1.17, "rev-vdW-DF2": -0.79}, "agreement": "The slab's 4 methods with dispersion agree on the sign, and span 0.38 eV, or 39% of r²SCAN+rVV10's value."}, "relaxed_poses_above_the_lowest_in_r²SCAN+rVV10_eV": "0.00, 0.02, 0.14, 0.14, 0.15, 0.15, 0.16. These are the relaxations' own energies, before any search for a lower magnetic state.", "held_by": "2 hydrogen bonds between its O and the face's H", "shortest_distances_Å": {"its O to the face's H": 1.7}, "states": {"the surface alone": {"bonded_neighbours_Å": {"H144": "O141 0.97", "H148": "O145 0.97"}, "bader_charges_e": {"H144": 0.61, "H148": 0.61}, "gap_eV": {"r²SCAN+rVV10": 4.69, "HSE06-D3(BJ)": 5.07}, "band_edges_from_the_vacuum_eV": {"r²SCAN+rVV10": {"highest_filled": -6.61, "lowest_empty": -1.92}, "HSE06-D3(BJ)": {"highest_filled": -7.25, "lowest_empty": -2.17}}, "dipole_e_Å": -1.2}, "the free molecule": {"bonded_neighbours_Å": {"Ru151": "O158 1.99, O154 1.99, O168 1.99, O182 2.00, O186 2.01, O172 2.01", "O172": "C170 1.27, Ru151 2.01", "O182": "C181 1.28, Ru151 2.00"}, "bader_charges_e": {"Ru151": 1.73, "O172": -1.15, "O182": -1.15}, "moments_muB": {"molecule": 1.0, "Ru151": 0.79}, "homo_lumo_gap_eV": {"r²SCAN+rVV10": 0.85, "HSE06-D3(BJ)": 2.41}}, "the bound molecule": {"bonded_neighbours_Å": {"H144": "O141 0.98", "H148": "O145 0.97", "Ru151": "O154 1.98, O158 1.99, O186 2.00, O168 2.01, O182 2.02, O172 2.04", "O172": "C170 1.29, Ru151 2.04", "O182": "C181 1.29, Ru151 2.02"}, "bader_charges_e": {"H144": 0.66, "H148": 0.64, "Ru151": 1.7, "O172": -1.18, "O182": -1.16, "sum over the atoms from the gas": 0.06}, "moments_muB": {"cell": 1.0, "Ru151": 0.78}, "gap_eV": {"r²SCAN+rVV10": 0.88, "HSE06-D3(BJ)": 2.43}, "dipole_e_Å": -0.16}}, "vibrations": {"method": "r²SCAN+rVV10, harmonic, with imaginary wavenumbers written as negative", "moving_atoms": "C15H23O6Ru", "zero_point_energy_less_the_reactants_eV": 0.03, "wavenumbers_per_cm": [3493, 3198, 3191, 3191, 3181, 3164, 3156, 3143, 3141, 3140, 3138, 3105, 3099, 3096, 3094, 3094, 3093, 3035, 3033, 3032, 3032, 3027, 3018, 1593, 1567, 1558, 1555, 1546, 1538, 1483, 1480, 1479, 1473, 1469, 1467, 1466, 1464, 1463, 1456, 1455, 1454, 1422, 1401, 1392, 1384, 1383, 1382, 1380, 1378, 1366, 1295, 1289, 1286, 1219, 1217, 1215, 1051, 1048, 1044, 1043, 1042, 1040, 1036, 1035, 1032, 1031, 1029, 1019, 974, 964, 955, 951, 949, 947, 936, 912, 802, 799, 792, 773, 702, 695, 686, 671, 667, 658, 652, 649, 622, 558, 556, 555, 486, 480, 462, 450, 443, 437, 427, 358, 347, 318, 305, 287, 263, 262, 255, 245, 237, 218, 209, 202, 195, 187, 182, 180, 178, 159, 155, 152, 114, 91, 86, 70, 68, 64, 57, 48, 42, 39, 34, 31, 23, 19, 16]}, "positions_Å": "O141 -2.20 8.78 14.25; H144 -2.25 8.52 15.20; O145 0.17 5.09 14.34; H148 0.15 5.78 15.02; Ru151 -1.21 7.13 18.00; C152 1.06 4.00 19.72; C153 0.04 4.67 18.86; O154 -0.14 5.91 19.14; C155 -0.64 3.95 17.88; C156 -1.69 4.42 17.08; C157 -2.43 3.47 16.20; O158 -2.11 5.63 17.04; H159 1.20 2.95 19.45; H160 0.76 4.06 20.77; H161 2.01 4.52 19.63; H162 -0.39 2.91 17.78; H163 -2.13 2.44 16.35; H164 -2.25 3.75 15.16; H165 -3.51 3.58 16.37; C166 -4.31 7.92 20.84; C167 -3.51 8.01 19.58; O168 -2.64 7.11 19.43; C169 -3.78 9.05 18.67; C170 -3.23 9.20 17.40; C171 -3.76 10.28 16.51; O172 -2.30 8.46 16.89; H173 -5.24 8.48 20.79; H174 -4.52 6.87 21.07; H175 -3.71 8.32 21.66; H176 -4.55 9.75 18.94; H177 -4.47 9.83 15.80; H178 -2.95 10.74 15.94; H179 -4.29 11.04 17.07; C180 2.65 6.65 16.39; C181 1.49 7.33 17.04; O182 0.31 6.92 16.69; C183 1.75 8.32 17.98; C184 0.84 8.99 18.81; C185 1.29 10.17 19.61; O186 -0.39 8.68 18.95; H187 2.33 5.85 15.73; H188 3.29 6.20 17.15; H189 3.27 7.36 15.84; H190 2.79 8.62 18.07; H191 0.84 11.08 19.19; H192 0.93 10.08 20.64; H193 2.37 10.29 19.60"}, "reactions": [{"sort": "exchange of its acac with the face's O–H", "equation": "O–H* + Ru(acac)₃ → O–Ru(acac)₂* + Hacac", "reacting_bonds": {"where_the_path's_search_began": "at an OH bonded to one Si, with that group's own hydrogen", "bonds_to_form": ["H148–O154", "Ru151–O145"], "bonds_to_break": ["O145–H148"], "bonds_free_to_break_or_stay": ["Ru151–O154", "Ru151–O158"]}, "outcome": "One saddle was found on the path.", "doubts": ["Some of these results are doubtful; see the notes after them."], "values": [{"quantity": "barrier, from the bound molecule to the highest saddle", "eV": {"r²SCAN+rVV10": 1.03, "HSE06-D3(BJ)": 1.12, "optB88-vdW": 0.99, "rev-vdW-DF2": 1.1}, "agreement": "The slab's 4 methods with dispersion span 0.13 eV, or 13% of r²SCAN+rVV10's value."}, {"quantity": "energy of the highest saddle, from the reactants apart", "eV": {"r²SCAN+rVV10": 0.05, "HSE06-D3(BJ)": 0.09, "optB88-vdW": -0.17, "rev-vdW-DF2": 0.31}, "agreement": "The slab's 4 methods with dispersion disagree on the sign, and span 0.48 eV, about a value near zero."}, {"quantity": "reaction energy with all the products on the surface, from the reactants apart", "eV": {"r²SCAN+rVV10": -0.86, "HSE06-D3(BJ)": -0.88, "optB88-vdW": -1.12, "rev-vdW-DF2": -0.6}, "agreement": "The slab's 4 methods with dispersion agree on the sign, and span 0.52 eV, or 60% of r²SCAN+rVV10's value."}, {"quantity": "reaction energy with the by-product in the gas, from the reactants apart", "eV": {"r²SCAN+rVV10": 0.54, "HSE06-D3(BJ)": 0.36, "optB88-vdW": 0.31, "rev-vdW-DF2": 0.57}, "agreement": "The slab's 4 methods with dispersion agree on the sign, and span 0.26 eV, or 48% of r²SCAN+rVV10's value."}, {"quantity": "desorption energy of the by-product, which includes the surface's relaxation afterwards, with no barrier searched for", "eV": {"r²SCAN+rVV10": 1.4, "HSE06-D3(BJ)": 1.24, "optB88-vdW": 1.43, "rev-vdW-DF2": 1.18}, "agreement": "The slab's 4 methods with dispersion agree on the sign, and span 0.25 eV, or 18% of r²SCAN+rVV10's value."}], "notes": ["Where two minima follow each other on the path, the saddle between them wasn't located. They can differ in conformation or in bonding.", "HSE06-D3(BJ)'s values are less sure, since the program warned of the saddle and the surface after the step (dispersion reference change)."], "states": [{"state": "the path's start", "is": "a minimum", "energy_eV": -0.98, "lengths_Å": {"H148–O154": 1.77, "Ru151–O145": 4.19, "O145–H148": 0.98, "Ru151–O154": 2.03, "Ru151–O158": 2.01}, "bonded_neighbours_Å": {"O145": "H148 0.98, Si91 1.64", "H148": "O145 0.98", "Ru151": "O172 1.98, O186 1.99, O182 2.00, O158 2.01, O154 2.03, O168 2.04", "O154": "C153 1.30, Ru151 2.03", "O158": "C156 1.27, Ru151 2.01"}, "bader_charges_e": {"O145": -1.5, "H148": 0.65, "Ru151": 1.7, "O154": -1.18, "O158": -1.15, "sum over the atoms from the gas": 0.04}, "moments_muB": {"cell": 1.0, "Ru151": 0.78}, "gap_eV": {"r²SCAN+rVV10": 0.88, "HSE06-D3(BJ)": 2.43}, "dipole_e_Å": -0.13}, {"state": "the saddle", "is": "a saddle", "energy_eV": 0.05, "lengths_Å": {"H148–O154": 1.55, "Ru151–O145": 2.6, "O145–H148": 0.99, "Ru151–O154": 2.5, "Ru151–O158": 2.07}, "angles_deg": {"O145–H148–O154": 154, "Ru151–O154–H148": 73, "H148–O145–Ru151": 74, "O154–Ru151–O145": 58, "O158–Ru151–O145": 121}, "imaginary_wavenumber_per_cm": 76, "bonded_neighbours_Å": {"O145": "H148 0.99, Si91 1.65", "H148": "O145 0.99", "Ru151": "O172 1.96, O186 2.00, O168 2.01, O182 2.02, O158 2.07", "O154": "C153 1.26", "O158": "C156 1.27, Ru151 2.07"}, "bader_charges_e": {"O145": -1.48, "H148": 0.66, "Ru151": 1.65, "O154": -1.23, "O158": -1.17}, "moments_muB": {"cell": 1.0, "Ru151": 0.79}, "gap_eV": {"r²SCAN+rVV10": 1.33, "HSE06-D3(BJ)": 2.75}, "dipole_e_Å": 0.14}, {"state": "intermediate 1", "is": "a minimum", "energy_eV": -0.8, "lengths_Å": {"H148–O154": 2.51, "Ru151–O145": 2.18, "O145–H148": 0.98, "Ru151–O154": 4.16, "Ru151–O158": 1.99}}, {"state": "the path's end", "is": "a minimum", "energy_eV": -0.86, "lengths_Å": {"H148–O154": 1.06, "Ru151–O145": 2.08, "O145–H148": 1.42, "Ru151–O154": 3.37, "Ru151–O158": 2.03}, "bonded_neighbours_Å": {"O145": "Si91 1.63, Ru151 2.08", "H148": "O154 1.06", "Ru151": "O172 1.98, O186 1.99, O182 2.00, O158 2.03, O168 2.03, O145 2.08", "O154": "H148 1.06, C153 1.30", "O158": "C156 1.26, Ru151 2.03"}, "bader_charges_e": {"O145": -1.46, "H148": 0.65, "Ru151": 1.7, "O154": -1.24, "O158": -1.18}, "moments_muB": {"cell": 1.0, "Ru151": 0.77}, "gap_eV": {"r²SCAN+rVV10": 1.08, "HSE06-D3(BJ)": 2.62}, "dipole_e_Å": 0.43}, {"state": "the surface after the step", "is": "a minimum", "lengths_Å": {"Ru151–O145": 1.95}, "bonded_neighbours_Å": {"O145": "Si91 1.63, Ru151 1.95", "Ru151": "O186 1.94, O145 1.95, O182 1.97, O172 2.00, O168 2.05"}, "bader_charges_e": {"O145": -1.41, "Ru151": 1.61}, "moments_muB": {"cell": 1.0, "Ru151": 0.76}, "gap_eV": {"r²SCAN+rVV10": 1.15, "HSE06-D3(BJ)": 2.58}, "band_edges_from_the_vacuum_eV": {"r²SCAN+rVV10": {"highest_filled": -4.54, "lowest_empty": -3.39}, "HSE06-D3(BJ)": {"highest_filled": -5.39, "lowest_empty": -2.81}}, "dipole_e_Å": 0.28}, {"state": "the leaving gas", "is": "a molecule of C₅H₈O₂", "lengths_Å": {"H148–O154": 1.03}, "bonded_neighbours_Å": {"H148": "O154 1.03", "O154": "H148 1.03, C153 1.31", "O158": "C156 1.25"}, "bader_charges_e": {"H148": 0.64, "O154": -1.2, "O158": -1.2}, "homo_lumo_gap_eV": {"r²SCAN+rVV10": 4.08, "HSE06-D3(BJ)": 4.96}}], "vibrations_at_its_top": {"method": "r²SCAN+rVV10, harmonic, with imaginary wavenumbers written as negative", "moving_atoms": "C15H24O7Ru", "zero_point_energy_less_the_reactants_eV": 0.03, "wavenumbers_per_cm": [3496, 3421, 3199, 3191, 3191, 3155, 3152, 3144, 3142, 3139, 3133, 3128, 3105, 3103, 3101, 3096, 3094, 3093, 3032, 3031, 3027, 3026, 3022, 3014, 1611, 1581, 1561, 1554, 1548, 1536, 1488, 1482, 1475, 1474, 1471, 1469, 1467, 1464, 1463, 1462, 1451, 1449, 1433, 1419, 1402, 1384, 1382, 1377, 1375, 1374, 1364, 1298, 1292, 1291, 1225, 1208, 1207, 1143, 1046, 1044, 1042, 1041, 1040, 1039, 1036, 1030, 1026, 1026, 1024, 1024, 970, 964, 962, 956, 955, 949, 947, 947, 874, 805, 788, 773, 712, 704, 686, 678, 665, 664, 661, 647, 642, 615, 557, 555, 549, 542, 523, 480, 458, 453, 449, 434, 405, 356, 349, 334, 315, 305, 293, 282, 266, 252, 245, 242, 230, 225, 214, 210, 189, 180, 178, 176, 164, 146, 133, 124, 111, 97, 90, 78, 74, 72, 62, 59, 55, 48, 46, 37, 35, 22, -81]}, "positions_Å": {"the saddle": "Si91 1.15 5.16 13.02; O145 0.23 5.18 14.40; H148 0.26 4.33 14.92; Ru151 1.01 5.85 16.79; C152 -0.31 1.38 16.72; C153 0.56 2.56 17.02; O154 0.64 3.47 16.14; C155 1.27 2.59 18.22; C156 2.19 3.59 18.52; C157 3.14 3.44 19.67; O158 2.33 4.67 17.87; H159 -1.32 1.71 16.49; H160 -0.34 0.67 17.55; H161 0.09 0.86 15.84; H162 1.20 1.74 18.89; H163 3.04 2.47 20.17; H164 2.97 4.24 20.39; H165 4.16 3.54 19.30; C166 4.82 7.59 15.99; C167 3.53 7.25 16.66; O168 2.78 6.43 16.02; C169 3.24 7.82 17.90; C170 2.13 7.62 18.71; C171 2.02 8.32 20.03; O172 1.13 6.85 18.47; H173 5.25 8.52 16.35; H174 5.55 6.79 16.16; H175 4.68 7.65 14.91; H176 3.98 8.52 18.28; H177 2.05 7.59 20.84; H178 1.06 8.83 20.10; H179 2.82 9.04 20.18; C180 -3.13 5.58 17.89; C181 -1.80 6.17 17.52; O182 -0.85 5.33 17.36; C183 -1.70 7.56 17.32; C184 -0.66 8.20 16.66; C185 -0.63 9.70 16.60; O186 0.33 7.60 16.09; H187 -3.69 5.39 16.97; H188 -3.71 6.27 18.49; H189 -2.99 4.64 18.41; H190 -2.54 8.16 17.60; H191 -1.63 10.12 16.58; H192 -0.11 10.06 17.49; H193 -0.05 10.05 15.74", "the surface after the step": "Si91 1.13 5.15 13.02; O145 0.19 5.08 14.35; Ru151 0.44 5.69 16.18; C166 4.44 7.32 16.20; C167 3.11 6.83 16.70; O168 2.44 6.09 15.90; C169 2.73 7.15 18.01; C170 1.62 6.62 18.68; C171 1.46 6.85 20.16; O172 0.70 5.91 18.15; H173 4.78 8.19 16.75; H174 5.19 6.53 16.29; H175 4.37 7.58 15.14; H176 3.41 7.76 18.58; H177 1.52 5.89 20.68; H178 0.46 7.26 20.35; H179 2.22 7.52 20.56; C180 -3.58 5.64 17.45; C181 -2.23 6.14 17.06; O182 -1.43 5.25 16.60; C183 -1.93 7.51 17.18; C184 -0.81 8.17 16.70; C185 -0.70 9.66 16.80; O186 0.23 7.61 16.16; H187 -4.19 5.58 16.54; H188 -4.07 6.31 18.16; H189 -3.50 4.64 17.87; H190 -2.72 8.14 17.57; H191 -1.68 10.13 16.78; H192 -0.20 9.92 17.74; H193 -0.08 10.06 16.00"}, "notes_on_the_results": {"doubts": ["O145–H148 parted between intermediate 1 and the path's end, where no saddle was located, so the saddles given are those of other parts of the step."]}}], "other_sorts_that_were_searched": [{"sort": "exchange of its acac with the face's N–H", "equation": "N–H* + Ru(acac)₃ → N–Ru(acac)₂* + Hacac", "outcome": "Its path starts from a molecule that has already opened or lost a ligand, so it gives no barrier for the whole molecule."}], "rates": {"about": "Rates are by transition-state theory, from each named method's energies on r²SCAN+rVV10's structures, with a value for each temperature. The spread is the range of the methods' logarithms. rev-vdW-DF2 and optB88-vdW are close kin, so their agreement shows little. Gases are ideal, with their translation, rigid rotation, symmetry number and spin. Calculated vibrations are r²SCAN+rVV10's harmonic ones, of the whole molecule and of the surface's light atoms that it engages. A small imaginary one counts as real, and any under 50 cm⁻¹ is raised to that. Every site is taken to cover 0.2 nm², to match the calculated one, to ignore its neighbours and to trap each molecule that strikes it while it's empty. Desorption follows from that by detailed balance. “At once” marks a constant over kT/h, about 10¹³ s⁻¹, where this theory fails and no spread is given. A reaction's rate is how fast an unreacted site is converted for good, if that were its only reaction. A product can fall back until its by-product leaves, or until a further step uses it up, which is assumed to take a second. Only the time that a site spends unreacted is counted, so a rate can exceed that step's. The rate includes the wait for a molecule, so it can't exceed the collisions, and methods that all reach that limit may still differ on the barrier. Tunnelling, other conformers and a weakly bound molecule's free gliding are left out, so the spread isn't the whole error. These are single steps on an ideal face, and not rates of growth.", "celsius": [150, 250, 350, 450], "gas_pressure_Pa": 10, "log10_collisions_with_a_site_per_second": [4.1, 4.1, 4.0, 4.0], "the_whole_molecule": {"vibrations": "calculated", "entropy_of_adsorption_J_per_mol_K_at_250_C_and_1_bar": -230, "desorption": {"log10_prefactor_per_second_at_250_C": 19.9, "arrhenius_activation_energy_eV_at_250_C": {"r²SCAN+rVV10": 0.88, "optB88-vdW": 1.07, "HSE06-D3(BJ)": 0.94}, "log10_rate_constant_per_second": {"r²SCAN+rVV10": [9.3, 11.3, 12.7, "at once"], "rev-vdW-DF2": [11.6, "at once", "at once", "at once"], "optB88-vdW": [7.1, 9.6, 11.2, 12.4], "HSE06-D3(BJ)": [8.7, 10.8, 12.3, "at once"], "spread": [4.5, null, null, null]}}, "log10_share_of_sites_taken_if_it_did_not_react": {"r²SCAN+rVV10": [-5.2, -7.3, -8.7, -9.7], "rev-vdW-DF2": [-7.5, -9.1, -10.2, -11.0], "optB88-vdW": [-3.0, -5.5, -7.2, -8.4], "HSE06-D3(BJ)": [-4.6, -6.8, -8.2, -9.3], "spread": [4.5, 3.6, 3.0, 2.6]}}, "reactions": [{"equation": "O–H* + Ru(acac)₃ → O–Ru(acac)₂* + Hacac", "vibrations": "calculated", "over_its_transition_state_from_the_bound_molecule": {"log10_prefactor_per_second_at_250_C": 11.9, "arrhenius_activation_energy_eV_at_250_C": {"r²SCAN+rVV10": 1.03, "rev-vdW-DF2": 1.1, "optB88-vdW": 0.99, "HSE06-D3(BJ)": 1.12}, "log10_rate_constant_per_second": {"r²SCAN+rVV10": [-0.3, 2.0, 3.6, 4.7], "rev-vdW-DF2": [-1.2, 1.3, 3.0, 4.2], "optB88-vdW": [0.1, 2.4, 3.9, 5.0], "HSE06-D3(BJ)": [-1.4, 1.2, 2.9, 4.1], "spread": [1.5, 1.2, 1.0, 0.9]}}, "log10_reverse_rate_constant_per_second": {"r²SCAN+rVV10": [2.1, 4.2, 5.7, 6.8], "rev-vdW-DF2": [2.0, 4.2, 5.7, 6.8], "optB88-vdW": [1.6, 3.9, 5.4, 6.6], "HSE06-D3(BJ)": [1.4, 3.7, 5.3, 6.4], "spread": [0.7, 0.5, 0.4, 0.4]}, "desorption_of_its_by_product": {"log10_prefactor_per_second_at_250_C": 19.2, "arrhenius_activation_energy_eV_at_250_C": {"r²SCAN+rVV10": 1.33, "rev-vdW-DF2": 1.11, "optB88-vdW": 1.37, "HSE06-D3(BJ)": 1.18}, "log10_rate_constant_per_second": {"r²SCAN+rVV10": [3.3, 6.3, 8.4, 9.8], "rev-vdW-DF2": [5.9, 8.5, 10.2, 11.4], "optB88-vdW": [2.9, 6.0, 8.1, 9.6], "HSE06-D3(BJ)": [5.1, 7.8, 9.6, 10.9], "spread": [3.0, 2.5, 2.1, 1.8]}}, "log10_chance_that_a_colliding_molecule_reacts_before_it_leaves": {"r²SCAN+rVV10": [-9.7, -9.4, -9.1, -8.9], "rev-vdW-DF2": [-12.8, -11.9, -11.2, -10.7], "optB88-vdW": [-7.0, -7.2, -7.3, -7.4], "HSE06-D3(BJ)": [-10.0, -9.7, -9.4, -9.1], "spread": [5.8, 4.7, 3.9, 3.3]}, "log10_rate_per_site_per_second": {"r²SCAN+rVV10": [-5.6, -5.3, -5.1, -4.9], "rev-vdW-DF2": [-8.7, -7.8, -7.2, -6.7], "optB88-vdW": [-2.9, -3.1, -3.3, -3.4], "HSE06-D3(BJ)": [-5.9, -5.6, -5.4, -5.2], "spread": [5.8, 4.7, 3.9, 3.3]}}]}, "notes_on_the_results": {"doubts": ["The crystal's own narrow channels run straight through the slab, to its held back. Its lowest empty level lies at its back.", "The lowest pose, at -1.12 eV in r²SCAN+rVV10, has one of the molecule's own bonds open. It isn't taken as the bound molecule, as a reaction's path opens such a bond on its way. That can be easy, and a molecule that settles in that pose is held more firmly, and may face higher barriers, than is given.", "D3's coefficients for Ru switch near these structures, by a step of about 0.11 eV for each such atom, so HSE06-D3(BJ)'s values are less sure."]}, "run_times": ["placing of the adsorbate's starts, by geometry alone: 14 s on 4 vCPUs (Intel Xeon).", "relaxations with a learned potential, and not DFT, 2 runs (193 atoms): 2 to 76 s each on one shared H100.", "anneals by molecular dynamics, and relaxations with a learned potential, and not DFT, 3 runs (178 to 193 atoms): 18 to 78 s each on one shared H100.", "search for poses with the learned potential PET-MAD-S 1.6.0 and D3 (193 atoms): 3,557 s on 16 vCPUs (AMD EPYC).", "r²SCAN+rVV10 relaxation, with the learned potential PET-MAD choosing the steps, 17 runs (150 to 193 atoms): 42 to 1,782 s each on 16 vCPUs (AMD EPYC, Intel Xeon).", "r²SCAN+rVV10 single point, with a search for lower electronic states, 21 runs (150 to 193 atoms): 46 to 679 s each on 16 vCPUs (AMD EPYC, Intel Xeon).", "r²SCAN+rVV10 relaxation of a molecule in the DFT code, with the learned potential PET-MAD choosing the steps (43 atoms): 376 s on 16 vCPUs (AMD EPYC).", "r²SCAN+rVV10 single point of a molecule in the DFT code, with a search for lower electronic states (43 atoms): 114 s on 16 vCPUs (AMD EPYC).", "search for the step's paths with the learned potential PET-MAD and D3(BJ), 2 runs (193 atoms): 6,776 to 8,398 s each on 32 vCPUs (AMD EPYC, Intel Xeon).", "first guesses at the step's saddles with the learned potential PET-MAD and D3(BJ), 2 runs (193 atoms): 958 to 1,131 s each on 16 vCPUs (AMD EPYC).", "searches for saddles and their ends with a learned potential, and not DFT, 6 runs (193 atoms): 25 to 1,158 s each on one shared H100.", "turning groups about their bonds, with no energies, 2 runs: 4 to 5 s each on 4 vCPUs (AMD EPYC, Intel Xeon).", "checks of the proposed structures with the learned potential PET-MAD and D3(BJ), 2 runs (193 atoms): 862 to 1,136 s each on 8 vCPUs (Intel Xeon).", "r²SCAN+rVV10 search for saddles and their ends in the DFT code, with the learned potential PET-MAD choosing the steps, 2 runs (193 atoms): 7,900 to 23,972 s each on 32 vCPUs (Intel Xeon).", "r²SCAN+rVV10 search for saddles and their ends in the DFT code, with the learned potential PET-MAD choosing the steps, 4 runs (193 atoms): 1,837 to 10,523 s each on 16 vCPUs (AMD EPYC, Intel Xeon).", "r²SCAN+rVV10 relaxation of a molecule in the DFT code, with the learned potential PET-MAD choosing the steps, 2 runs (15 atoms): 58 to 96 s each on 8 vCPUs (Intel Xeon).", "r²SCAN+rVV10 single point of a molecule in the DFT code, with a search for lower electronic states, 2 runs (15 atoms): 66 to 81 s each on 8 vCPUs (Intel Xeon).", "rev-vdW-DF2 single point of a molecule in the DFT code, with a search for lower electronic states (43 atoms): 78 s on 16 vCPUs (AMD EPYC).", "optB88-vdW single point of a molecule in the DFT code, with a search for lower electronic states (43 atoms): 86 s on 16 vCPUs (AMD EPYC).", "HSE06-D3(BJ) single point of a molecule in the DFT code, with a search for lower electronic states (43 atoms): 18 s on one H200.", "rev-vdW-DF2 single point of a molecule in the DFT code, with a search for lower electronic states, 2 runs (15 atoms): 38 to 102 s each on 8 vCPUs (Intel Xeon).", "optB88-vdW single point of a molecule in the DFT code, with a search for lower electronic states, 2 runs (15 atoms): 39 to 106 s each on 8 vCPUs (Intel Xeon).", "HSE06-D3(BJ) single point of a molecule in the DFT code, with a search for lower electronic states, 2 runs (15 atoms): 55 to 162 s each on 8 vCPUs (Intel Xeon).", "rev-vdW-DF2 single point, with a search for lower electronic states, 3 runs (150 to 193 atoms): 41 to 221 s each on 16 vCPUs (AMD EPYC, Intel Xeon).", "optB88-vdW single point, with a search for lower electronic states, 3 runs (150 to 193 atoms): 40 to 302 s each on 16 vCPUs (AMD EPYC, Intel Xeon).", "HSE06-D3(BJ) single point, with a search for lower electronic states (150 atoms): 17 s on one H200.", "rev-vdW-DF2 single points on 4 structures in the DFT code, with a search for lower electronic states (193 atoms): 1,478 s on 16 vCPUs (Intel Xeon).", "optB88-vdW single points on 4 structures in the DFT code, with a search for lower electronic states (193 atoms): 461 s on 16 vCPUs (AMD EPYC).", "HSE06-D3(BJ) single points on 4 structures in the DFT code, with a search for lower electronic states (193 atoms): 1,961 s on 16 vCPUs (AMD EPYC).", "HSE06-D3(BJ) single point, with a search for lower electronic states, 2 runs (178 to 193 atoms): 544 to 1,157 s each on 16 vCPUs (AMD EPYC, Intel Xeon).", "rev-vdW-DF2 single points on 5 structures in the DFT code, with a search for lower electronic states (193 atoms): 551 s on 16 vCPUs (AMD EPYC).", "optB88-vdW single points on 5 structures in the DFT code, with a search for lower electronic states (193 atoms): 554 s on 16 vCPUs (AMD EPYC).", "HSE06-D3(BJ) single points on 5 structures in the DFT code, with a search for lower electronic states (193 atoms): 2,853 s on 16 vCPUs (AMD EPYC).", "r²SCAN+rVV10 force constants by finite differences in the DFT code, 27 runs (43 to 193 atoms): 145 to 4,261 s each on 16 vCPUs (AMD EPYC, Intel Xeon).", "r²SCAN+rVV10 force constants by finite differences in the DFT code (15 atoms): 381 s on 8 vCPUs (AMD EPYC)."]}